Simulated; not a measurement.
{"series": "The ions of LaClₙ, in the gas", "what_changes": "the number of Cl ligands, n", "about": "These values are gathered from the members' own records, and the series may have further members that aren't given here. A pair of members is compared in the methods that have both. The methods disagree on it if two put it in opposite orders, each by more than any stated margin, and it's otherwise too close to tell if one is within that margin. Signs are counted likewise. A percentage is null where the mean size is within the margin. Agreement between methods doesn't show that they're right.", "quantities": [{"quantity": "the vertical ionisation energy, in eV", "methods_and_checks": ["Single points in PySCF, in a triple-zeta basis with diffuse functions (quadruple zeta for CCSD(T)), on ωB97X-D3(BJ) structures, with a shared spin–orbit shift and, unless the value is vertical, zero-point energy. A member may never have been made. The check that follows covers only the members that are marked as within it. On 24 measured vertical ionisation energies of transition metals' compounds (d⁰ and d¹⁰ halides and oxides, metallocenes and two carbonyls), ωB97M-V is off by a mean of 0.22 eV (2.3%), which passes the limit of 5% that was set beforehand, as do its trends."], "members": [{"member": "LaCl", "note": "It's within the check. The methods disagree on the spin of LaCl: the triplet is lower in r²SCAN-D4, by up to 0.02 eV. The relaxed LaCl is taken as the singlet in every method. The lowest state of LaCl⁺ at the neutral's structure differs from the neutral's by more than one electron's orbital, so a spectrum's first strong band may be another's. Its own record has more doubts.", "ωB97M-V": 5.64, "PBE0-D3(BJ)": 5.7, "r²SCAN-D4": 5.74, "B2GP-PLYP-D3(BJ)": 5.72, "CCSD(T)": 5.76}, {"member": "LaCl2", "note": "It's within the check.", "ωB97M-V": 5.95, "PBE0-D3(BJ)": 6.06, "r²SCAN-D4": 6.04, "B2GP-PLYP-D3(BJ)": 6.04, "CCSD(T)": 6.03}, {"member": "LaCl3", "note": "It's within the check.", "ωB97M-V": 11.3, "PBE0-D3(BJ)": 10.7, "r²SCAN-D4": 10.38, "B2GP-PLYP-D3(BJ)": 11.04, "CCSD(T)": 11.32}], "agreement": {"margin": 0.05, "all methods": {"on_each_member's_sign": {"agree": 3, "disagree": 0}, "on_each_pair's_order": {"agree": 3, "disagree": 0}}, "PBE0-D3(BJ) against ωB97M-V": {"on_each_member's_sign": {"agree": 3, "disagree": 0}, "on_each_pair's_order": {"agree": 3, "disagree": 0}, "mean_difference": -0.143, "mean_absolute_difference_as_percent_of_the_mean_size": 3.4, "mean_absolute_difference_in_changes_between_members_as_percent_of_their_mean_size": 12.5}, "r²SCAN-D4 against ωB97M-V": {"on_each_member's_sign": {"agree": 3, "disagree": 0}, "on_each_pair's_order": {"agree": 3, "disagree": 0}, "mean_difference": -0.243, "mean_absolute_difference_as_percent_of_the_mean_size": 4.8, "mean_absolute_difference_in_changes_between_members_as_percent_of_their_mean_size": 18.0}, "B2GP-PLYP-D3(BJ) against ωB97M-V": {"on_each_member's_sign": {"agree": 3, "disagree": 0}, "on_each_pair's_order": {"agree": 3, "disagree": 0}, "mean_difference": -0.03, "mean_absolute_difference_as_percent_of_the_mean_size": 1.9, "mean_absolute_difference_in_changes_between_members_as_percent_of_their_mean_size": 6.2}, "CCSD(T) against ωB97M-V": {"on_each_member's_sign": {"agree": 3, "disagree": 0}, "on_each_pair's_order": {"agree": 3, "disagree": 0}, "mean_difference": 0.0733, "mean_absolute_difference_as_percent_of_the_mean_size": 1.0, "mean_absolute_difference_in_changes_between_members_as_percent_of_their_mean_size": 1.8}}}, {"quantity": "the adiabatic ionisation energy, in eV", "methods_and_checks": ["Single points in PySCF, in a triple-zeta basis with diffuse functions (quadruple zeta for CCSD(T)), on ωB97X-D3(BJ) structures, with a shared spin–orbit shift and, unless the value is vertical, zero-point energy. A member may never have been made. Each ion has the lowest form that any start reached. Other isomers weren't searched for, and may lie lower. The check that follows covers only the members that are marked as within it. On 23 measured adiabatic ionisation energies of transition metals' compounds (small oxides, carbonyls, Cp compounds and three monofluorides), ωB97M-V is off by a mean of 0.22 eV (2.9%), which passes the limit of 5% that was set beforehand, as do its trends."], "members": [{"member": "LaCl", "note": "The methods disagree on the spin of LaCl: the triplet is lower in r²SCAN-D4, by up to 0.02 eV. The relaxed LaCl is taken as the singlet in every method. In ωB97M-V, LaCl is a mixture of spins (⟨S²⟩ is 0.33, against 0.00 for a pure singlet), and no energy is corrected for that.", "ωB97M-V": 5.62, "PBE0-D3(BJ)": 5.66, "r²SCAN-D4": 5.71, "B2GP-PLYP-D3(BJ)": 5.7, "CCSD(T)": 5.74}, {"member": "LaCl2", "ωB97M-V": 5.86, "PBE0-D3(BJ)": 5.94, "r²SCAN-D4": 5.93, "B2GP-PLYP-D3(BJ)": 5.96, "CCSD(T)": 5.94}, {"member": "LaCl3", "ωB97M-V": 10.12, "PBE0-D3(BJ)": 9.94, "r²SCAN-D4": 9.87, "B2GP-PLYP-D3(BJ)": 10.11, "CCSD(T)": 10.2}], "agreement": {"margin": 0.05, "all methods": {"on_each_member's_sign": {"agree": 3, "disagree": 0}, "on_each_pair's_order": {"agree": 3, "disagree": 0}}, "PBE0-D3(BJ) against ωB97M-V": {"on_each_member's_sign": {"agree": 3, "disagree": 0}, "on_each_pair's_order": {"agree": 3, "disagree": 0}, "mean_difference": -0.02, "mean_absolute_difference_as_percent_of_the_mean_size": 1.4, "mean_absolute_difference_in_changes_between_members_as_percent_of_their_mean_size": 5.8}, "r²SCAN-D4 against ωB97M-V": {"on_each_member's_sign": {"agree": 3, "disagree": 0}, "on_each_pair's_order": {"agree": 3, "disagree": 0}, "mean_difference": -0.03, "mean_absolute_difference_as_percent_of_the_mean_size": 1.9, "mean_absolute_difference_in_changes_between_members_as_percent_of_their_mean_size": 7.6}, "B2GP-PLYP-D3(BJ) against ωB97M-V": {"on_each_member's_sign": {"agree": 3, "disagree": 0}, "on_each_pair's_order": {"agree": 3, "disagree": 0}, "mean_difference": 0.0567, "mean_absolute_difference_as_percent_of_the_mean_size": 0.9, "mean_absolute_difference_in_changes_between_members_as_percent_of_their_mean_size": 2.4}, "CCSD(T) against ωB97M-V": {"on_each_member's_sign": {"agree": 3, "disagree": 0}, "on_each_pair's_order": {"agree": 3, "disagree": 0}, "mean_difference": 0.0933, "mean_absolute_difference_as_percent_of_the_mean_size": 1.3, "mean_absolute_difference_in_changes_between_members_as_percent_of_their_mean_size": 0.9}}}, {"quantity": "the adiabatic electron affinity, in eV", "methods_and_checks": ["Single points in PySCF, in a triple-zeta basis with diffuse functions (quadruple zeta for CCSD(T)), on ωB97X-D3(BJ) structures, with a shared spin–orbit shift and, unless the value is vertical, zero-point energy. A member may never have been made. Each ion has the lowest form that any start reached. Other isomers weren't searched for, and may lie lower. The check that follows covers only the members that are marked as within it. On 36 measured adiabatic electron affinities of transition metals' compounds (mostly oxides and carbonyls, with only two halides), ωB97M-V is off by a mean of 0.20 eV (9.8%), which passes the limit of 12% that was set beforehand, as do its trends."], "members": [{"member": "LaCl", "note": "The methods disagree on the spin of LaCl: the triplet is lower in r²SCAN-D4, by up to 0.02 eV. The relaxed LaCl is taken as the singlet in every method. In ωB97M-V, LaCl is a mixture of spins (⟨S²⟩ is 0.33, against 0.00 for a pure singlet), and no energy is corrected for that. Its own record has more doubts.", "ωB97M-V": 0.89, "PBE0-D3(BJ)": 0.94, "r²SCAN-D4": 0.9, "B2GP-PLYP-D3(BJ)": 0.89, "CCSD(T)": 1.08}, {"member": "LaCl2", "ωB97M-V": 1.28, "PBE0-D3(BJ)": 1.12, "r²SCAN-D4": 1.19, "B2GP-PLYP-D3(BJ)": 1.27, "CCSD(T)": 1.46}, {"member": "LaCl3", "ωB97M-V": 1.35, "PBE0-D3(BJ)": 1.46, "r²SCAN-D4": 1.49, "B2GP-PLYP-D3(BJ)": 1.47, "CCSD(T)": 1.49}], "agreement": {"margin": 0.05, "all methods": {"on_each_member's_sign": {"agree": 3, "disagree": 0}, "on_each_pair's_order": {"agree": 2, "disagree": 0, "too_close_to_tell": 1}}, "PBE0-D3(BJ) against ωB97M-V": {"on_each_member's_sign": {"agree": 3, "disagree": 0}, "on_each_pair's_order": {"agree": 3, "disagree": 0}, "mean_difference": 0.0, "mean_absolute_difference_as_percent_of_the_mean_size": 9.1, "mean_absolute_difference_in_changes_between_members_as_percent_of_their_mean_size": 58.7}, "r²SCAN-D4 against ωB97M-V": {"on_each_member's_sign": {"agree": 3, "disagree": 0}, "on_each_pair's_order": {"agree": 3, "disagree": 0}, "mean_difference": 0.02, "mean_absolute_difference_as_percent_of_the_mean_size": 6.8, "mean_absolute_difference_in_changes_between_members_as_percent_of_their_mean_size": 50.0}, "B2GP-PLYP-D3(BJ) against ωB97M-V": {"on_each_member's_sign": {"agree": 3, "disagree": 0}, "on_each_pair's_order": {"agree": 3, "disagree": 0}, "mean_difference": 0.0367, "mean_absolute_difference_as_percent_of_the_mean_size": 3.7, "mean_absolute_difference_in_changes_between_members_as_percent_of_their_mean_size": 28.3}, "CCSD(T) against ωB97M-V": {"on_each_member's_sign": {"agree": 3, "disagree": 0}, "on_each_pair's_order": {"agree": 2, "disagree": 0, "too_close_to_tell": 1}, "mean_difference": 0.17, "mean_absolute_difference_as_percent_of_the_mean_size": 14.5, "mean_absolute_difference_in_changes_between_members_as_percent_of_their_mean_size": 10.9}}}, {"quantity": "the peak of the total cross section for ionisation by electrons, in Å²", "methods_and_checks": ["The binary-encounter-Bethe (BEB) model, on PySCF's Hartree–Fock orbitals with its threshold moved to DFT's ionisation energy, or on G₀W₀'s levels from ωB97X-D3(BJ). Both have core potentials beyond Ne. On 1 measured peak cross section of a transition metal's compound, BEB on Hartree–Fock's levels is off by 0.30 Å² (2.0%), but that is too few to judge."], "members": [{"member": "LaCl", "note": "The methods disagree on the spin of LaCl: the triplet is lower in r²SCAN-D4, by up to 0.02 eV. The relaxed LaCl is taken as the singlet in every method. In ωB97M-V, LaCl is a mixture of spins (⟨S²⟩ is 0.33, against 0.00 for a pure singlet), and no energy is corrected for that.", "BEB on Hartree–Fock's levels": 11.4, "BEB on G₀W₀'s levels": 11.8}, {"member": "LaCl2", "BEB on Hartree–Fock's levels": 12.5, "BEB on G₀W₀'s levels": 13.9}, {"member": "LaCl3", "BEB on Hartree–Fock's levels": 14.4, "BEB on G₀W₀'s levels": 15.9}], "agreement": {"BEB on G₀W₀'s levels against BEB on Hartree–Fock's levels": {"on_each_member's_sign": {"agree": 3, "disagree": 0}, "on_each_pair's_order": {"agree": 3, "disagree": 0}, "mean_difference": 1.1, "mean_absolute_difference_as_percent_of_the_mean_size": 8.6, "mean_absolute_difference_in_changes_between_members_as_percent_of_their_mean_size": 36.7}}}, {"quantity": "the mean static electronic polarisability, in Å³", "methods_and_checks": ["ωB97M-V without its VV10 term, in PySCF, with all electrons in x2c-TZVPPall and diffuse functions. The polarisability is the electronic part alone, from the dipole in small static fields. The check that follows covers only the members that are marked as within it. On 16 measured polarisabilities (of hydrides, halides, three metallocenes and OsO4), ωB97M-V is off by a mean of 0.31 Å³ (3.6%), which passes the limit of 6% that was set beforehand, as do its trends."], "members": [{"member": "LaCl", "note": "The methods disagree on the spin of LaCl: the triplet is lower in r²SCAN-D4, by up to 0.02 eV. The relaxed LaCl is taken as the singlet in every method. In ωB97M-V, LaCl is a mixture of spins (⟨S²⟩ is 0.33, against 0.00 for a pure singlet), and no energy is corrected for that.", "ωB97M-V": 26.9}, {"member": "LaCl2", "note": "It has no value, since the dipole didn't change linearly with the field."}, {"member": "LaCl3", "ωB97M-V": 12.9}]}]}